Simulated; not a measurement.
{"material": "amorphous Ti₆₇Si₂₁Hf₁₂ oxide", "nominal_atomic_percent": {"Hf": 4.0, "O": 66.67, "Si": 7.0, "Ti": 22.33}, "how_its_cells_were_made": "The learned potential PET-MAD-S 1.6 cooled 6 melts of about 100 atoms (starting temperature 2800 to 3300 K) at 62 to 72 K/ps, with its pressure corrected to DFT's, to 45% of their starting temperature, and then to 300 K in a few ps. VASP, in r²SCAN+rVV10 without spin, then relaxed each glass's atoms and volume at 0 K. Springs kept the hot anions from pairing. So fast a quench leaves more disorder than a real glass has, and the composition may really crystallise or unmix.", "cell": "Number 1 of 6. One cell's values scatter about the glass's.", "atoms_in_the_cell": {"Hf": 4, "O": 66, "Si": 7, "Ti": 22}, "structure": {"method": "A learned potential's quench, last relaxed in r²SCAN+rVV10 by our DFT code.", "cubic_cell_side_angstrom": 10.593, "positions_angstrom": {"Hf": [[9.0, 0.63, 2.45], [6.74, 2.0, 6.95], [6.04, 9.46, 8.41], [9.75, 1.01, 5.68]], "O": [[1.38, 2.99, 10.53], [4.37, 4.83, 4.07], [4.86, 2.46, 2.69], [6.18, 2.05, 0.35], [7.48, 9.77, 2.98], [4.17, 0.39, 4.3], [8.96, 6.21, 3.04], [2.18, 3.36, 8.05], [8.48, 2.62, 10.02], [6.99, 4.19, 6.69], [9.31, 4.67, 4.97], [10.04, 4.75, 9.95], [0.54, 7.16, 0.57], [2.72, 0.57, 0.69], [0.66, 9.65, 10.31], [5.59, 6.2, 6.16], [10.34, 10.43, 4.03], [5.64, 0.31, 6.91], [5.65, 4.99, 1.52], [0.58, 7.85, 3.79], [9.56, 8.46, 8.9], [7.77, 2.31, 2.41], [3.19, 8.54, 10.09], [8.75, 2.46, 6.81], [10.01, 0.87, 9.24], [2.81, 4.27, 1.93], [8.05, 7.65, 0.89], [2.59, 5.15, 10.11], [8.13, 4.48, 1.21], [7.42, 0.59, 8.63], [7.39, 8.91, 6.95], [6.2, 7.38, 8.66], [8.39, 6.27, 7.25], [0.76, 1.73, 6.47], [4.75, 9.51, 2.0], [10.52, 3.92, 2.43], [5.95, 9.25, 10.48], [5.61, 2.71, 8.4], [7.03, 4.51, 3.65], [1.34, 6.46, 8.65], [9.99, 9.27, 1.94], [0.02, 1.22, 1.46], [3.27, 1.39, 6.55], [5.45, 2.75, 5.41], [4.64, 0.48, 9.44], [3.24, 6.8, 1.43], [10.58, 4.5, 7.41], [2.78, 6.65, 6.47], [1.12, 5.46, 4.31], [9.92, 9.89, 6.84], [7.73, 0.47, 5.39], [1.79, 0.76, 8.64], [8.28, 0.1, 0.53], [2.95, 9.08, 5.31], [9.48, 2.17, 4.02], [4.43, 8.8, 7.29], [7.43, 4.91, 9.34], [6.09, 7.26, 2.43], [5.53, 8.94, 4.95], [1.61, 8.79, 7.69], [2.28, 2.68, 4.15], [8.69, 8.03, 5.07], [3.93, 7.36, 3.88], [0.1, 7.11, 6.36], [2.03, 9.62, 2.74], [3.97, 2.97, 10.44]], "Si": [[0.5, 9.29, 3.14], [1.49, 7.25, 7.23], [8.48, 1.02, 9.79], [8.57, 4.19, 10.23], [2.73, 3.78, 0.38], [2.01, 1.88, 7.46], [5.09, 2.04, 9.74]], "Ti": [[3.61, 9.22, 3.56], [4.41, 6.0, 2.54], [6.6, 8.89, 1.56], [9.93, 8.43, 0.21], [0.99, 4.54, 8.92], [2.24, 7.01, 10.51], [6.73, 5.9, 7.92], [1.51, 4.08, 3.28], [8.91, 3.74, 3.24], [5.88, 4.58, 5.07], [0.41, 9.94, 8.42], [7.56, 6.18, 1.93], [9.03, 8.13, 7.01], [8.97, 4.36, 6.68], [4.02, 2.21, 4.26], [1.08, 1.07, 0.05], [7.29, 9.33, 4.95], [3.99, 9.94, 0.28], [4.06, 10.37, 6.16], [10.2, 6.55, 4.5], [4.25, 7.5, 5.82], [6.24, 3.17, 1.78]]}}, "density": {"method": "The volume that VASP's r²SCAN+rVV10 gave after the learned potential's quench.", "known_error": "It was 4% from the measured density (root mean square) in 45 oxide glasses and dense films.", "g_per_cm3": 4.22}, "thermal_conductivity": {"method": "Calculated by the harmonic theory of Allen and Feldman, in r²SCAN+rVV10 without spin, by our plane-wave PAW DFT code. That relaxed the cell's atoms again at its volume, to 0.003 eV/Å, and found its force constants by perturbation theory, at 500 eV and Γ. They were interpolated to 4×4×4 wavevectors, with the long-ranged forces of the Born charges. A mode's diffusivity sums its couplings to the others by the heat flux, and we gave that sum's delta function a Gaussian's standard deviation of 1.3 meV, which is four spacings of the lower half of the modes. The modes have Bose–Einstein statistics, and the structure is frozen at every temperature. Anharmonicity, the long free paths of sound waves, any electrons' heat and a film's interfaces are left out.", "known_error": "It usually reads low, and it failed its check on films. For about 55 bulk oxide glasses at room temperature, it gave a median 0.8 of the measured value, and 0.65 to 1.1 for eight in ten. About a quarter of those were measured as diffusivities, which we multiplied by our own heat capacities. For 19 oxide and nitride films the median was 0.8 too, but that range was 0.5 to 1.6, and it predicted the changes between one laboratory's films no better than assuming none. In–Zn and In–Ga–Zn oxides read 0.45 to 0.75, and no oxide of Hf or Zr could be checked. Other temperatures are nearly unchecked, and the cold values can be much lower still, as Si₃N₄'s was at 100 K.", "at_300_k_w_per_m_k": 0.994, "along_x_y_and_z_at_300_k_w_per_m_k": [0.984, 1.07, 0.932], "by_temperature_w_per_m_k": {"100 K": 0.462, "150 K": 0.661, "200 K": 0.807, "250 K": 0.914, "300 K": 0.994, "400 K": 1.1, "500 K": 1.16, "600 K": 1.2}}, "dielectric_response": {"method": "Perturbation theory in r²SCAN+rVV10 by our DFT code, on a shifted 2×2×2 mesh, with the ions' part from the harmonic modes at Γ. One soft mode can dominate that part in a cell.", "known_error": "These weren't themselves checked against measurements. In 356 oxide cells both constants were a median 2% above those of a method in VASP, whose static constant erred by about 25% against measured oxides. That one was 1.6 to 1.8 times too high for five of nine films with much La or Zr, and only 0.4 to 0.6 of the four highest measured constants, those of Nb₂O₅, SrTa₂O₆, LaLuO₃ and a bismuth borate.", "electronic_dielectric_constant": 4.49, "static_dielectric_constant": 19.7, "mean_born_charges_e": {"Hf": 5.43, "O": -2.41, "Si": 4.03, "Ti": 4.96}}, "run_times": ["r²SCAN+rVV10 relaxation, perturbation theory with a field and Allen–Feldman sums in our DFT code (99 atoms): 480 s on 16 vCPUs (AMD EPYC)."]}